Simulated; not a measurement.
{"formula": "SmCuP2", "space_group": "I4/mmm", "property": "Bader charges", "method": {"name": "r²SCAN, with Bader's analysis of the density", "program": "our DFT code", "known_error": "In our tests on ten compounds of lanthanides with 4f in the core, our DFT code's charge on the lanthanide was 0.03 to 0.08 e higher than VASP's, and no other element's differed by more."}, "notes": ["Sites are numbered by element in the order of the structure's list, and are given only where an element's atoms differ by 0.05 e or more.", "A Bader charge is not an oxidation state: in a salt it's usually smaller, and in an alloy it also counts how the atoms share the space.", "Our own script averages the atoms' charges, and gives any maximum of the density on a bond between two like atoms of a non-metal or metalloid to those atoms.", "Electrons between the atoms, as in an electride, count as an atom's unless the density has a maximum there.", "The remaining notes are on the crystal's structure and ground state.", "A real form can lie above another if it is made at high pressure or temperature. DFT can also misrank two forms, as r²SCAN puts rutile above anatase, and hcp Co above bcc.", "Sm is calculated as trivalent, with its 4f electrons held in the core, so their moment and levels are left out. Its PAW file is pslibrary's, regenerated with an added f projector that was set by agreement with VASP."], "structure": {"cell": {"a": 3.766, "c": 19.848}, "sites": [["Sm", "4e", 0, 0, 0.116], ["Cu", "4d", 0, 0.5, 0.25], ["P", "4c", 0, 0.5, 0], ["P", "4e", 0, 0, 0.3232]], "relaxed_in": "r²SCAN", "starting_structure": "a calculated one from the Materials Project"}, "values": {"mean_charges_e": {"Sm": 1.66, "Cu": 0.2, "P": -0.93}, "charges_of_unlike_sites_e": {"P1": -0.66, "P2": -1.2}, "mean_basin_volumes_Å3": {"Sm": 17.2, "Cu": 11.7, "P": 20.7}}, "ground_state": {"method": "r²SCAN", "program": "our DFT code", "energy_above_hull_meV_per_atom": 37, "magnetic_order_without_4f_moments": "none"}, "notes_on_the_results": {"notes": ["The remaining notes are on the crystal's structure and ground state.", "The crystal lies 37 meV per atom above another structure of this formula, one built by analogy in space group Pnma."]}, "run_times": {"this_property": ["Our DFT code, r²SCAN single point with Bader charges (8 atoms, 675 k-points): 30 s on 4 vCPUs (AMD EPYC)."]}}